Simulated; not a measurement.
{"formula": "Ca2Ag3ZnSn4", "space_group": "P-4m2", "property": "relaxed structure and formation energy", "method": {"name": "r²SCAN", "program": "dft", "known_error": "On alloys and other crystals with few anions or none in our tests, it missed measured formation enthalpies by 0.05 eV per atom and volumes by 1.5% on average. Its competing phases and elements may have used any of our builds. Put on one zero, their energies agreed within 0.13 meV per atom in nine of ten, but about one magnetic run in fifty ended in another state."}, "notes": ["A learned potential took the relaxation's first steps, and DFT finished it. No distortion of lower symmetry was looked for, except any that an order of spins or orbitals brings, so the crystal may be unstable against one.", "The values with spin–orbit coupling rest on a further run, with no atom moved. All the others leave it out.", "The hull is built from a list of measured and predicted phases of these elements, in the same method. Most of those were relaxed by a learned potential and then loosely by DFT, which in a few left the potential's cell as it was.", "In our tests the cohesive energies of 22 transition metals missed by 0.4 eV per atom on average, and a compound carries its elements' errors in proportion.", "The states at the Fermi level are averaged over about 0.1 eV.", "A label such as Ag1 counts that element's sites, in the structure's order.", "The formation energy is relative to fcc Ca, fcc Ag, hcp Zn and grey Sn.", "Our list of phases has no other structure of this formula, so none was compared.", "r²SCAN puts grey tin, the reference for Sn, about 0.1 eV per atom too far below white tin, the metal (against the real difference in Mehl et al., arXiv:2010.07168). So a metal's formation energy can be about 0.1 eV too high for each Sn atom, as our fit to measured intermetallics also finds, with a wide scatter. That changes its energy above the hull only where elemental Sn is a competing phase."], "values": {"formation_energy_eV_per_atom": -0.306, "energy_above_hull_meV_per_atom": 43, "cohesive_energy_eV_per_atom": 3.03, "band_gap_eV": 0.0, "states_at_fermi_level_per_eV_per_atom": 0.3, "unenhanced_sommerfeld_coefficient_mJ_per_K2_per_mol_of_atoms": 0.7, "density_g_per_cm3": 6.55, "volume_Å3_per_atom": 23.92, "magnetic_order": "none", "formation_energy_with_spin_orbit_eV_per_atom": -0.307, "band_gap_with_spin_orbit_eV": 0.0, "states_at_fermi_level_with_spin_orbit_per_eV_per_atom": 0.3, "dimensions_of_bonding": 3, "is_polar": false, "nearest_neighbours_Å": {"Ag–Sn": 2.67, "Zn–Sn": 2.76, "Ca–Sn": 3.36}, "neighbours": {"Ca": "8 Sn (4 at 3.36 and 4 at 3.92 Å), 6 Ag (4 at 3.41 and 2 at 3.67 Å) and 2 Zn at 3.67 Å [1 more Sn at 4.59 Å]", "Ag1": "4 Sn at 2.76 Å, 4 Zn at 3.11 Å and 4 Ca at 3.67 Å", "Ag2": "5 Sn (1 at 2.67 and 4 at 2.87 Å) and 4 Ca at 3.41 Å", "Zn": "4 Sn at 2.76 Å, 4 Ag at 3.11 Å and 4 Ca at 3.67 Å", "Sn1 and Sn2": "4 Ag at 2.87 Å, 4 Sn at 3.11 Å and 4 Ca at 3.92 Å", "Sn3": "3 Ag (1 at 2.67 and 2 at 2.76 Å), 2 Zn at 2.76 Å and 4 Ca at 3.36 Å"}, "lowest_mixture_of_other_formulas": [{"formula": "CaAgSn", "space_group": "P-6m2", "share_of_atoms": 0.5, "formation_energy_eV_per_atom": -0.564, "structure_is_by_analogy": true}, {"formula": "Ag2Zn", "space_group": "P-62m", "share_of_atoms": 0.2, "formation_energy_eV_per_atom": -0.038, "structure_is_from": "Alexandria"}, {"formula": "Sn", "share_of_atoms": 0.2}, {"formula": "CaZnSn", "space_group": "P6_3mc", "share_of_atoms": 0.1, "formation_energy_eV_per_atom": -0.59, "structure_is_from": "the Materials Project"}], "energy_above_that_mixture_meV_per_atom": 43}, "structure": {"cell": {"a": 4.402, "c": 12.343}, "sites": [["Ca", "2g", 0, 0.5, 0.2374], ["Ag", "1a", 0, 0, 0], ["Ag", "2g", 0, 0.5, 0.649], ["Zn", "1b", 0.5, 0.5, 0], ["Sn", "1c", 0.5, 0.5, 0.5], ["Sn", "1d", 0, 0, 0.5], ["Sn", "2g", 0, 0.5, 0.8652]], "relaxed_in": "r²SCAN", "before_relaxation": {"source": "a calculated one from the Alexandria database", "space_group": "P-4m2", "cell": {"a": 4.415, "c": 12.551}, "sites": [["Ca", "2g", 0, 0.5, 0.2445], ["Ag", "1a", 0, 0, 0], ["Ag", "2g", 0, 0.5, 0.6497], ["Zn", "1b", 0.5, 0.5, 0], ["Sn", "1c", 0.5, 0.5, 0.5], ["Sn", "1d", 0, 0, 0.5], ["Sn", "2g", 0, 0.5, 0.8643]]}}, "notes_on_the_results": {"notes": ["No lower state came from starting with parallel spins."]}, "run_times": {"relaxation_and_ground_state": ["The learned potential PET-MAD, first guess at the structure, which DFT may not use (10 atoms): 14 s on 4 vCPUs (AMD EPYC).", "r²SCAN single point, 5 runs (10 atoms): from 10 s (128 k-points, light settings) to 30 s (384 k-points) on 4 vCPUs (AMD EPYC), summing to 94 s.", "r²SCAN relaxation (10 atoms, 144 k-points, 7 steps): 52 s on 4 vCPUs (AMD EPYC).", "r²SCAN single point with band energies (10 atoms, 196 k-points, bands at 111 k-points): 17 s on 16 vCPUs (AMD EPYC).", "r²SCAN single point with density of states (10 atoms, 147 k-points, 1,176-point k-mesh for the density of states): 17 s on 16 vCPUs (AMD EPYC).", "r²SCAN+SOC single point with density of states (10 atoms, 147 k-points, 1,176-point k-mesh for the density of states): 54 s on 16 vCPUs (AMD EPYC).", "Together these used 34 vCPU-minutes."]}}